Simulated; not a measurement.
{"step": "RuF5* → RuF4* + F*", "covered_by": "O*, 10 in the cell, or 9.8 a nm²", "face": "Ru(0001)", "about": "Part of a network of reactions for the thermal atomic layer deposition of Ru on itself. The slab was cut from the crystal at rev-vdW-DF2's lattice (a = 2.711, c = 4.276 Å), and is 6.4 Å thick, with its lowest 50% of atoms held. In rev-vdW-DF2's tests of this slab with Cl, CO and an adatom, a finer k-mesh than the energies' moved an energy of adsorption by up to 0.01 eV (0.5%), a wider cell (where the site was the same) by 0.01 eV (0.6%), and more held layers by 0.07 eV (3.3%), where the percentages are of those energies' mean size.", "method": "Plane-wave PAW DFT in our DFT code. rev-vdW-DF2 made the structures and vibrations, from starts that learned potentials proposed, and r²SCAN+rVV10, optB88-vdW and RPBE are single points on those structures. optB88-vdW is close kin to rev-vdW-DF2, so their agreement shows little. RPBE has no dispersion, so it binds large fragments too weakly, to the slab and to each other. A star marks what is adsorbed. Energies are electronic, with no zero-point energy unless they say so. PET-MAD ran with D3 dispersion. The slab is Ru64, with its lowest 32 atoms held, in a cell of 1.02 nm² by 22.5 Å, with a dipole correction. Its k-mesh is 2×2 shifted for structures and 3×3 shifted for energies, which are extrapolated from a Gaussian smearing of 0.2 eV. Each energy had a search for lower electronic states. rev-vdW-DF2's also tested for a magnet, and the other methods have spin only where it found one. In a bond or a structure the slab's atoms are marked (s) and the layer's (l), and z is from the slab's highest atom under the layer alone. Atoms count as bonded within 1.22 times the sum of their covalent radii plus 0.1 Å, and hollows of different stacking aren't told apart. Wavenumbers are with the slab held still, so by the reduced mass the stretch of a bond to one of its atoms is too low, by up to about half where that atom is much the lighter. The layer is held still too, so the stretch of a heavy atom's bond to one of its light atoms can be several times too low. The layer's copies are spectators, and whatever the equation names is added to them. Every structure has that same count, which stay whole on the slab but are arranged anew, and its energy is taken against the layer alone, as its own search arranged it, which needn't be the lowest way. What is added can squeeze the spectators into the rest of a small cell, which can cost more than on a wide face at this coverage. Only a metal atom that is added, bare or in a complex, may bond to spectators, and not if one of its ligands is their like. Any other bond to one counts as another species, and so as another step. Whether such a layer would form, or last at a process's temperature, isn't tested here. Each reactant and product is at its lowest found, in a cell of its own with the whole layer. But RuF5* was sought by landing the free molecule, so a lower form may lie behind a barrier. A path may pass through such a form, and the values still count from the given one.", "the_layer_alone_in_rev-vdW-DF2": {"copies_by_their_bonds": {"O to 3 Ru": 10}}, "search": "The learned potential PET-MAD began 18 scans and 40 guesses with the bonds half made, tried tops in 64 further arrangements of the spectators, and refined the lowest. DFT tried 2 of its lowest paths, and a lower one may exist. Moves between sites, of the spectators too, are taken to be faster than the step.", "known_errors": ["Against 15 barriers of small molecules on Ru, Rh, Ir and NiAl, derived from measurements (three are those of functionals that match molecular beams, one of them RPBE), the mean absolute error was 0.41 eV (46% of the mean size) in rev-vdW-DF2, 0.50 (55%) in r²SCAN+rVV10, 0.35 (39%) in optB88-vdW and 0.16 (18%) in RPBE. On average rev-vdW-DF2 put the 7 from the gas 0.56 eV (77%) too low, the 5 splittings on the surface 0.29 eV (31%) too low and the 3 recombinations 0.28 eV (22%) too high. In rev-vdW-DF2, 29 differences between them of over 0.2 eV (0.87 on average) were 58% off, and 86% had the right sign. So rev-vdW-DF2 missed our pass mark (0.2 eV and 25%, with differences under 50% off and 85% right in sign). RPBE met it. Trends between faces are barely tested. No measured case had a halogen, a precursor or a large ligand, or was on Mo or a silicide.", "In all 26 whole reactions that were checked against tabulated enthalpies (of metal halides, carbonyls and RuO₄), all four methods put the way from the gaseous precursor to the film too far uphill, by a mean 1.6 to 1.9 eV a molecule (47% to 57% of the mean size). Their spread doesn't show this error, and how it's shared among the steps is unknown.", "That check is of clean faces. Among spectators only two values were checked, water's binding among O on Ru and CO's barrier to burning among O on Rh (with 0.44 of a layer, against the measured 0.5), and the mean absolute error was 0.18 eV (20% of the mean size) in rev-vdW-DF2, 0.33 (37%) in r²SCAN+rVV10, 0.18 (21%) in optB88-vdW and 0.27 (30%) in RPBE. These are too few for a pass.", "A lower arrangement may exist. A fragment that is no step's reactant has seldom had such a start.", "Of 161 random states and tops on covered faces, a search twice as long from another seed found one lower by over 0.1 eV for 29 (18%), by 1.12 eV at most, and only a higher one for 25. It found one for 1 of the 2 that had none.", "In 14 random cases with no spin in the narrower cells, VASP's r²SCAN+rVV10 gave the saddles' heights over their two ends within 0.008 eV of this program's on average (1.0% of their mean size), and 0.04 eV at worst."], "outcome": "The top is a saddle that was converged on DFT's forces, with a negative curvature along its mode. DFT relaxations from its two sides gave the structures before and after it. Those could stop at 0.05 eV/Å, so either may be a shelf and no true minimum.", "top_above_the_reactants_eV": {"covered": {"rev-vdW-DF2": 0.89, "r²SCAN+rVV10": 0.92, "optB88-vdW": 0.99, "RPBE": 1.67, "range": "0.78 eV, 70% of their mean size (0.10 eV without RPBE)"}, "clean": {"rev-vdW-DF2": 0.29, "r²SCAN+rVV10": 0.39, "optB88-vdW": 0.28, "RPBE": 0.26}}, "top_above_the_free_molecule_eV": {"covered": {"rev-vdW-DF2": -1.25, "r²SCAN+rVV10": -1.69, "optB88-vdW": -1.3, "RPBE": 0.85, "range": "2.54 eV, 200% of their mean size (0.44 eV without RPBE)", "signs": "differ, but only by RPBE's"}, "clean": {"rev-vdW-DF2": -4.14, "r²SCAN+rVV10": -4.52, "optB88-vdW": -4.23, "RPBE": -2.56}}, "rise_of_the_top_from_the_clean_face_eV": {"rev-vdW-DF2": 2.89, "r²SCAN+rVV10": 2.83, "optB88-vdW": 2.94, "RPBE": 3.41, "range": "0.58 eV, 19% of their mean size (0.11 eV without RPBE)", "signs": "agree"}, "entrance": "PET-MAD pressed the molecule through the layer onto the slab and lifted it off in several ways, and DFT relaxed only the highest point of the lowest one or two, with the height of its centre held and springs that keep its bonds from stretching far, which can raise it. A point whose layer then moved by over 0.8 Å is passed over, so the easiest way in may be lower. It lay 2.1 Å from the slab, and at 0.05 eV against the free molecule in rev-vdW-DF2. So no clear barrier over the gas was seen, but the potential may hide one further in. In rev-vdW-DF2 it takes 0.5 eV/Å to hold it there, so it's on a steep slope, and the top lies elsewhere.", "rates": {"about": "By transition-state theory, at kT/h over the highest in free energy of the top and the two sides, with no tunnelling, diffusion or count of equivalent paths. Where two fragments meet, a constant is per site, and is to be multiplied by both coverages. The adsorbate's atoms vibrate harmonically on a rigid slab, with imaginary modes and those under 50 cm⁻¹ raised to that, which understates the entropy of what is loosely bound. They leave out the layer's own vibrations and the entropy of its arrangements. The products apart have no energy here, so no rise to them is counted.", "°C": [200, 300, 400], "forward": {"rev-vdW-DF2_zero_point_change_to_the_top_eV": -0.02, "rev-vdW-DF2_prefactor_over_the_top_at_300_°C_per_s": "1.5e+12", "log10_rate_constant_per_s": {"rev-vdW-DF2": [2.9, 4.6, 5.7], "r²SCAN+rVV10": [2.6, 4.3, 5.5], "optB88-vdW": [1.8, 3.6, 4.9], "RPBE": [-5.4, -2.3, -0.2], "range": [8.3, 6.9, 5.9], "range_without_RPBE": [1.1, 1.0, 0.8]}}, "from_the_gas": {"about": "Of an ideal gas that is trapped at every collision, and then either leaves or takes this step, on 15 sites a nm². It assumes a free way to where the path begins, which may be a ready hole in the layer, so the real chance may be orders of magnitude lower.", "collisions_per_site_and_s_at_10_Pa": [5800.0, 5200.0, 4800.0], "log10_chance_per_collision_if_the_way_in_is_free": {"rev-vdW-DF2": [0.0, 0.0, 0.0], "r²SCAN+rVV10": [0.0, 0.0, 0.0], "optB88-vdW": [0.0, 0.0, 0.0], "RPBE": [-15.7, -14.0, -12.7], "range": [15.7, 14.0, 12.7], "range_without_RPBE": [0.0, 0.0, 0.0]}}}, "in_rev-vdW-DF2": {"apart": {"RuF5*": "F to 1 Ru (×2); Ru to a spectator's O", "F*": "F to 1 Ru"}, "along_the_path": {"before": {"eV_against_the_top_on_the_structures_mesh": -0.59, "parting_Ru1–F2_Å": 2.0, "bonded": "Ru to 3 Ru; F to 1 Ru (×4)"}, "top": {"eV_against_the_top_on_the_structures_mesh": 0.0, "parting_Ru1–F2_Å": 2.72, "bonded": "Ru to 3 Ru; F to 2 Ru; F to 1 Ru (×3)"}, "after": {"eV_against_the_top_on_the_structures_mesh": -0.01, "parting_Ru1–F2_Å": 2.86, "bonded": "Ru to 3 Ru; F to 2 Ru; F to 1 Ru (×3)"}}, "at_the_top": {"bonds_to_the_slab_Å": {"Ru1–Ru(s)": [2.56, 2.56, 2.8], "F2–Ru(s)": [2.11, 2.15], "F3–Ru(s)": [2.16], "F5–Ru(s)": [2.14], "F6–Ru(s)": [2.18]}, "own_bonds_Å": {"Ru1–F3": 1.99, "Ru1–F4": 1.86, "Ru1–F5": 1.99, "Ru1–F6": 1.96}, "bader_charge_e": -1.39, "bader_charges_e": {"Ru1": 1.38, "F2": -0.58, "F3": -0.57, "F4": -0.49, "F5": -0.57, "F6": -0.56}, "work_function_eV": {"the_layer_alone": 6.38, "with_it": 6.92}, "wavenumbers_cm-1": "53i 88 98 113 149 164 191 198 231 246 257 266 296 389 481 490 515 621", "to_the_nearest_spectators_Å": ["F6–O(l) 2.45", "F2–O(l) 2.66", "F5–O(l) 2.71"], "structure_Å": "Ru1 0.00 0.00 2.04; F2 1.25 -2.38 1.62; F3 0.95 1.75 1.99; F4 0.97 -0.50 3.55; F5 -1.19 -1.59 2.01; F6 -1.66 1.04 2.06; Ru(s) -1.05 -1.04 -0.05; Ru(s) 0.37 1.42 -0.06; Ru(s) 1.64 -1.01 0.01; Ru(s) 0.38 -3.29 -0.07; Ru(s) -2.28 1.31 -0.01; O(l) -3.65 2.12 1.11; O(l) 0.35 -4.84 1.13; O(l) -3.60 -2.52 1.20"}}, "notes": ["RuF5* is bound differently on the clean face (Ru to 3 Ru; F to 1 Ru (×4)), so the two faces' values are of unlike states."], "run_times": ["a search for a fragment's layers with the learned potential PET-MAD (82 atoms): 707 s on 16 vCPUs (AMD EPYC).", "anneals by molecular dynamics, and relaxations with a learned potential, and not DFT (74 atoms): 107 s on one shared H100.", "relaxations with a learned potential, and not DFT (74 atoms): 1 s on one shared H100.", "rev-vdW-DF2 relaxation of a slab in our DFT code, 4 runs (74 atoms): 36 to 42 s each on 16 vCPUs (AMD EPYC).", "rev-vdW-DF2 single point on a slab in our DFT code, with a search for lower electronic states, 3 runs (74 to 80 atoms): 18 to 483 s each on 16 vCPUs (AMD EPYC).", "a search for a fragment's poses with the learned potential PET-MAD (70 atoms): 633 s on 16 vCPUs (AMD EPYC).", "a search for a step's saddles with the learned potential PET-MAD, 2 runs (70 to 80 atoms): 554 to 976 s each on 16 vCPUs (AMD EPYC, Intel Xeon).", "a search for a fragment's poses among spectators with the learned potential PET-MAD (80 atoms): 441 s on 16 vCPUs (AMD EPYC).", "rev-vdW-DF2 search for a saddle and its ends in our DFT code, with the learned potential PET-MAD choosing the steps (80 atoms): 715 s on 16 vCPUs (Intel Xeon).", "r²SCAN+rVV10 single point on a slab in our DFT code, with a search for lower electronic states, 2 runs (74 to 80 atoms): 125 to 578 s each on 16 vCPUs (AMD EPYC, Intel Xeon).", "optB88-vdW single point on a slab in our DFT code, with a search for lower electronic states, 2 runs (74 to 80 atoms): 40 to 45 s each on 16 vCPUs (AMD EPYC).", "RPBE single point on a slab in our DFT code, with a search for lower electronic states, 2 runs (74 to 80 atoms): 33 to 66 s each on 16 vCPUs (AMD EPYC).", "rev-vdW-DF2 force constants of an adsorbate by finite differences in our DFT code (80 atoms): 1,356 s on 16 vCPUs (Intel Xeon)."]}